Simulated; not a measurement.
{"formula": "Zn2OS", "space_group": "I-42d", "property": "electronic permittivity and Born charges", "method": {"name": "HSE06 perturbation theory, with the ions held, on the structure from r²SCAN", "program": "dft", "known_error": "In our tests of HSE06 on 19 crystals without moments, the electronic permittivity was typically 2% from the measured one, and at worst 35% too low."}, "notes": ["Those differ slightly, which adds to the error of any difference between the runs, and can by itself fail a check.", "The indices and the reflectance, at normal incidence, hold well below the gap and above the vibrations, and the polarisability is by Clausius and Mossotti's relation. A single permittivity is a mean over directions, and the single index and the reflectance follow from the mean electronic permittivity. The principal indices are listed lowest first, and the birefringence is their spread.", "Tensors have x along a and y in the plane of a and b, and a Born tensor is that of the atom at its site's listed position, with a row for each direction of the field.", "The structure's stability wasn't tested in HSE06.", "The remaining notes are on the crystal's structure and ground state.", "The gap of an oxide of Zn, Cd, In or tetravalent Sn in r²SCAN is often half the real one."], "caution": "Some of these results are doubtful; see the notes after them.", "values": {"electronic_permittivity": 4.75, "refractive_index": 2.18, "principal_refractive_indices": [2.177, 2.177, 2.186], "birefringence": 0.009, "reflectance_below_the_gap": 0.138, "electronic_polarisability_Å3_per_formula_unit": 8.07, "electronic_permittivity_tensor": [[4.74, 0, 0], [0, 4.74, 0], [0, 0, 4.78]], "born_charges_e": [{"site": "Zn", "mean": 2.12, "tensor": [[2.21, 0, 0], [0, 2.08, 0], [0, -0.03, 2.09]]}, {"site": "O", "mean": -2.47, "tensor": [[-2.47, -0.16, 0], [0.16, -2.47, 0], [0, 0, -2.49]]}, {"site": "S", "mean": -1.77, "tensor": [[-1.82, 0.09, 0], [-0.09, -1.82, 0], [0, 0, -1.68]]}]}, "structure": {"cell": {"a": 4.958, "c": 9.901}, "sites": [["Zn", "8d", 0.1943, 0.25, 0.125], ["O", "4a", 0, 0, 0], ["S", "4b", 0, 0, 0.5]], "relaxed_in": "r²SCAN", "starting_structure": "a calculated one from the Open Quantum Materials Database"}, "ground_state": {"method": "r²SCAN", "program": "dft", "energy_above_hull_meV_per_atom": 65, "magnetic_order": "none"}, "notes_on_the_results": {"notes": ["The field's k-mesh was a little too coarse. So HSE06's response is corrected by two thirds of the change that r²SCAN shows from that mesh to a converged one, since HSE06's electronic permittivity changed by about that share in our tests. Uncorrected, the mean electronic permittivity is 4.60."]}, "run_times": {"this_property": ["HSE06 single point (8 atoms, 32 k-points): 9 s on 16 vCPUs (AMD EPYC).", "HSE06 DFPT permittivity and Born charges with their ground state (8 atoms, 32 k-points): 3.3 min on 16 vCPUs (AMD EPYC).", "r²SCAN DFPT permittivity and Born charges with their ground state (8 atoms, 32 k-points): 44 s on 4 vCPUs (AMD EPYC).", "r²SCAN DFPT permittivity and Born charges with their ground state (8 atoms, 128 k-points, further k-points of its own for the field's response): 29 s on 4 vCPUs (AMD EPYC 9R45).", "Together these used 60 vCPU-minutes."]}}